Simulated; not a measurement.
{"material": "amorphous Hf₅₁Al₃₀La₁₉ oxide", "family": "amorphous high-κ oxides", "design": {"base": "Hf", "second": "La", "second_percent": 19, "third": "Al", "third_percent": 30, "fourth": null, "fourth_percent": 0, "nitrogen": 0}, "nominal_atomic_percent": {"Al": 10.89, "Hf": 18.51, "La": 6.9, "O": 63.7}, "method": "One cell of this glass, which learned potentials quenched from the melt and DFT then relaxed. One cell's values scatter about the glass's. Springs kept the hot anions from pairing. So fast a quench leaves more disorder than a real glass has, and the composition may really crystallise or unmix. VASP then calculated the cells in r²SCAN+rVV10 at one k-point, without spin. A cell counts as relaxed if no force is over 0.15 eV/Å. A learned potential proposes how the ions follow a strain or a field, and directions in which it slides are pinned. That can leave one cell's modulus a fifth too high. The moduli are Voigt's averages, an upper bound. Neighbours are counted within 1.32 times the cation's usual distance to its three nearest anions, and their means are over the cations. The mean bond length averages each kind of bond's median. The formation energy is from the elements' crystals and molecules, whose runs had their own cutoff and k-meshes, with no correction. The electrons' responses are plain r²SCAN's. The spectrum is of independent electrons on a finer mesh, with the empty bands raised by HSE06's shift. Tauc's line is fitted where α is 30,000 to 200,000 per cm, and no gap is given where it ends well below the cells' lowest transitions. The index is at 633 nm, from ε∞ in a finite field, with that spectrum's dispersion.", "check_against_measurements": {"summary": "Against measurements on dense films and bulk glasses of oxides and oxynitrides, this method's mean error, and its root-mean-square error in a change, were: density 1% low and 5% (45 cases); Young's modulus 18% low and 21% (29 cases); index 1% high and 3% (34 cases); dielectric constant κ 3% low and 37% (76 cases); Tauc gap 13% low and 23% (31 cases, and 1 with no value). Over amorphous materials of all sorts, they were 1% high and 2% for 50 bond lengths, and 1% high and 13% for 53 coordination numbers. No formation energy or thermal conductivity was compared.", "properties": {"density": {"bar": "met", "least_change_taken_as_resolved": "12%"}, "Young's modulus": {"bar": "missed, with an error in a change of 21% (23% among films), against a bar of 11% and 64% for predicting no change", "least_change_taken_as_resolved": "26%"}, "refractive index": {"bar": "missed, with an error in a change of 4.1% among films, against a bar of 3.5% and 19% for predicting no change", "least_change_taken_as_resolved": "7%"}, "dielectric constant κ": {"bar": "missed, with an error in a change of 37% (45% among films), against a bar of 15% and 90% for predicting no change", "least_change_taken_as_resolved": "57%"}, "Tauc gap": {"bar": "missed, with an error in a change of 23%, against a bar of 9% and 39% for predicting no change", "least_change_taken_as_resolved": "26%"}, "mean bond length": {"bar": "missed, with an error in a change of 2.7% among films, against a bar of 2% and 22% for predicting no change", "least_change_taken_as_resolved": "4%"}, "mean coordination number": {"bar": "missed, with an error in a change of 13% (15% among films), against a bar of 10% and 69% for predicting no change", "least_change_taken_as_resolved": "17%"}}}, "atoms_in_the_cell": {"Al": 11, "Hf": 19, "La": 7, "O": 65}, "density_g_per_cm3": 7.44, "youngs_modulus_gpa": 154.453, "mean_coordination": 6.054, "mean_bond_length_angstrom": 2.146, "formation_energy_ev_per_atom": -3.621, "bulk_modulus_gpa": 133.42, "shear_modulus_gpa": 59.084, "failures": [], "structure_from_the_learned_potential": {"cubic_cell_side_angstrom": 10.87, "positions_angstrom": {"Al": [[3.901, 0.226, 6.224], [10.093, 0.042, 8.576], [2.021, 1.381, 8.189], [5.157, 3.04, 5.119], [2.799, 8.413, 4.145], [8.272, 4.611, 5.911], [4.893, 6.808, 9.964], [1.787, 9.541, 9.725], [9.706, 1.981, 4.043], [4.9, 9.922, 8.697], [8.528, 9.841, 4.848]], "Hf": [[7.164, 0.46, 9.997], [3.577, 6.523, 1.769], [3.508, 7.966, 7.225], [4.645, 2.184, 9.518], [1.596, 1.594, 0.738], [6.925, 1.136, 2.839], [10.591, 6.812, 0.18], [5.288, 5.11, 7.486], [0.793, 4.426, 2.142], [7.971, 8.71, 1.689], [4.399, 3.132, 2.193], [0.654, 10.109, 5.847], [1.854, 1.771, 4.301], [10.794, 3.875, 6.861], [7.69, 8.387, 8.984], [2.439, 5.131, 5.359], [9.32, 2.271, 0.563], [8.3, 5.236, 9.332], [6.187, 7.285, 4.607]], "La": [[4.308, 9.92, 1.557], [7.625, 1.601, 6.854], [9.816, 7.085, 4.005], [7.405, 4.81, 2.239], [2.141, 4.65, 9.552], [0.575, 9.825, 2.287], [10.622, 7.333, 7.597]], "O": [[8.415, 6.973, 10.572], [7.508, 1.272, 0.917], [9.104, 9.415, 3.252], [4.865, 7.725, 0.73], [0.242, 3.27, 0.422], [9.992, 8.147, 1.498], [3.32, 9.053, 9.081], [8.168, 0.722, 4.56], [4.904, 5.119, 2.482], [7.586, 5.673, 4.646], [5.652, 8.215, 9.07], [3.791, 0.776, 8.065], [0.934, 8.651, 4.338], [4.509, 7.777, 3.623], [2.525, 8.309, 2.311], [4.619, 9.587, 6.897], [1.368, 5.368, 7.159], [3.01, 10.133, 4.809], [8.717, 2.487, 2.613], [6.586, 3.828, 6.32], [2.582, 2.081, 9.906], [0.341, 2.788, 3.256], [1.27, 3.456, 5.435], [0.055, 0.568, 4.321], [2.23, 0.863, 2.522], [9.932, 5.471, 2.18], [5.125, 3.015, 0.358], [1.424, 5.93, 0.835], [10.619, 0.782, 1.016], [0.978, 0.052, 8.879], [9.49, 9.263, 8.681], [0.912, 2.798, 8.159], [8.794, 4.049, 7.685], [3.787, 6.362, 8.418], [10.013, 0.502, 6.896], [0.774, 8.101, 9.962], [7.156, 8.829, 5.162], [5.233, 1.382, 5.781], [1.565, 8.822, 7.133], [7.343, 7.144, 2.68], [8.33, 4.009, 0.088], [6.197, 3.033, 3.596], [10.413, 5.591, 9.392], [2.141, 10.426, 0.349], [5.139, 0.107, 10.218], [6.902, 10.282, 8.25], [9.262, 3.081, 5.41], [4.225, 4.472, 5.789], [2.007, 5.491, 3.414], [3.808, 5.658, 10.837], [8.285, 6.806, 7.904], [2.518, 3.347, 1.512], [5.347, 6.847, 6.397], [9.106, 1.169, 9.577], [9.778, 8.973, 5.806], [4.999, 1.166, 2.324], [4.117, 3.732, 8.385], [9.911, 5.609, 5.867], [6.634, 10.019, 2.455], [3.572, 2.791, 4.119], [6.545, 2.074, 8.866], [2.769, 7.149, 5.496], [6.238, 5.568, 9.273], [7.634, 9.503, 10.744], [2.065, 0.958, 6.308]]}}, "structure_relaxed_by_dft": {"cubic_cell_side_angstrom": 10.836, "positions_angstrom": {"Al": [[3.891, 0.239, 6.198], [10.066, 0.05, 8.543], [2.039, 1.373, 8.18], [5.15, 3.052, 5.104], [2.772, 8.377, 4.138], [8.256, 4.597, 5.888], [4.874, 6.785, 9.935], [1.771, 9.487, 9.692], [9.684, 1.97, 4.026], [4.876, 9.929, 8.652], [8.509, 9.81, 4.853]], "Hf": [[7.148, 0.449, 9.968], [3.543, 6.51, 1.758], [3.533, 7.932, 7.213], [4.657, 2.196, 9.517], [1.583, 1.579, 0.731], [6.9, 1.139, 2.839], [10.533, 6.76, 0.19], [5.273, 5.092, 7.473], [0.793, 4.41, 2.126], [7.934, 8.68, 1.683], [4.383, 3.147, 2.191], [0.68, 10.063, 5.827], [1.864, 1.751, 4.293], [10.768, 3.849, 6.849], [7.649, 8.351, 8.934], [2.425, 5.11, 5.341], [9.285, 2.26, 0.558], [8.275, 5.198, 9.291], [6.159, 7.256, 4.576]], "La": [[4.28, 9.902, 1.572], [7.618, 1.608, 6.842], [9.762, 7.062, 4.002], [7.372, 4.788, 2.211], [2.116, 4.626, 9.528], [0.558, 9.79, 2.28], [10.592, 7.309, 7.584]], "O": [[8.389, 6.937, 10.514], [7.477, 1.261, 0.916], [9.079, 9.372, 3.257], [4.853, 7.707, 0.72], [0.246, 3.26, 0.409], [9.943, 8.143, 1.462], [3.314, 9.033, 9.05], [8.154, 0.721, 4.544], [4.87, 5.133, 2.519], [7.575, 5.659, 4.628], [5.613, 8.187, 9.005], [3.815, 0.763, 8.045], [0.921, 8.589, 4.331], [4.483, 7.797, 3.606], [2.496, 8.28, 2.299], [4.602, 9.562, 6.84], [1.37, 5.345, 7.141], [2.929, 10.124, 4.794], [8.692, 2.478, 2.603], [6.567, 3.822, 6.292], [2.599, 2.065, 9.886], [0.351, 2.771, 3.234], [1.263, 3.427, 5.418], [0.061, 0.562, 4.311], [2.231, 0.855, 2.501], [9.9, 5.473, 2.124], [5.169, 3.041, 0.381], [1.433, 5.913, 0.829], [10.574, 0.77, 1.011], [0.979, 0.048, 8.855], [9.442, 9.247, 8.656], [0.921, 2.776, 8.152], [8.76, 4.008, 7.655], [3.775, 6.326, 8.406], [9.97, 0.52, 6.867], [0.764, 8.046, 9.923], [7.146, 8.781, 5.145], [5.219, 1.388, 5.744], [1.568, 8.788, 7.122], [7.3, 7.11, 2.664], [8.303, 3.995, 0.09], [6.18, 3.047, 3.578], [10.379, 5.548, 9.353], [2.119, 10.38, 0.348], [5.119, 0.125, 10.203], [6.854, 10.257, 8.21], [9.24, 3.077, 5.377], [4.214, 4.472, 5.775], [1.975, 5.487, 3.408], [3.811, 5.62, 10.814], [8.244, 6.763, 7.855], [2.51, 3.343, 1.498], [5.336, 6.823, 6.376], [9.078, 1.17, 9.54], [9.758, 8.944, 5.808], [4.973, 1.177, 2.327], [4.098, 3.707, 8.351], [9.895, 5.59, 5.858], [6.62, 9.995, 2.462], [3.558, 2.805, 4.111], [6.543, 2.084, 8.852], [2.773, 7.121, 5.486], [6.219, 5.551, 9.258], [7.589, 9.452, 10.704], [2.071, 0.968, 6.312]]}}, "run_times": ["melt and quench on the learned potential PET-MAD-S 1.6 (with VASP's single points, to correct its pressure), 6 runs (99 to 102 atoms): 6,012 to 7,944 s each on 4 vCPUs (AMD EPYC).", "r²SCAN+rVV10 relaxation in VASP, 6 runs (99 to 102 atoms): 480 to 1,044 s each on 16 vCPUs (AMD EPYC).", "r²SCAN response to a field in VASP, 4 runs (99 to 102 atoms): 1,611 to 2,653 s each on 16 vCPUs (AMD EPYC, Intel Xeon).", "r²SCAN+rVV10 force constants in VASP, 4 runs (99 to 102 atoms): 883 to 1,594 s each on 16 vCPUs (AMD EPYC, Intel Xeon).", "r²SCAN+rVV10 elastic constants in VASP, 6 runs (99 to 102 atoms): 1,042 to 3,255 s each on 16 vCPUs (AMD EPYC, Intel Xeon).", "HSE06 levels in VASP, 4 runs (99 to 102 atoms): 264 to 452 s each on 16 vCPUs (AMD EPYC, Intel Xeon).", "r²SCAN optical spectrum in VASP, 4 runs (99 to 102 atoms): 811 to 1,057 s each on 16 vCPUs (AMD EPYC, Intel Xeon)."]}